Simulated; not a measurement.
{"formula": "Sc0.5Mn0.5Se", "space_group": "Fm-3m", "property": "random alloy", "of": {"alloy": "Sc1-xMnxSe", "x": 0.5}, "method": {"name": "r²SCAN on a special quasirandom cell of 64 atoms, at 0 K and without the entropy of mixing", "program": "The DFT code, and icet 4.0 for the arrangement", "known_error": "We have no test on such alloys, and in our tests on eight alloys of two metals, the mixing energy missed the measured or fitted one by 17 meV per atom on average, and by 48 in Cu–Au."}, "notes": ["The cell's spins were started in the antiferromagnetic order that was found for MnSe. No other start was tried, so a lower state may exist, and a real alloy's spins may be disordered. The mixing energy is taken from each end member's own lowest state, which for ScSe has no moments.", "In our tests on metals, r²SCAN made strong magnets' moments 14% too large on average, and gave moments to many that have no magnetic order, which can also shift a mixing energy.", "Without a U, r²SCAN's gap in a compound with moments on an open d shell can be several times too narrow, or missing.", "The distances are means over each shared site's 6 nearest atoms."], "structure": {"cell": {"a": 5.445}, "sites": [[{"Sc": 0.5, "Mn": 0.5}, "4a", 0, 0, 0], ["Se", "4b", 0.5, 0.5, 0.5]], "relaxed_in": "r²SCAN", "starting_structure": "one between the relaxed ScSe and MnSe, both begun in the structure of ScSe, which is a measured one from the Crystallography Open Database"}, "values": {"mixing_energy_meV_per_atom": 18.6, "interaction_parameter_eV_per_shared_site": 0.148, "formation_energy_eV_per_atom": -1.333, "net_spin_moment_μB_per_atom": null, "mean_sizes_of_spin_moments_in_atomic_spheres_μB": {"Mn": 4.29, "Sc": 0.1}, "density_g_per_cm3": 5.31, "volume_Å3_per_atom": 20.18, "volume_above_vegards_law_percent": 0.2, "mean_nearest_neighbour_distances_Å": {"Sc–Se": 2.74, "Mn–Se": 2.71}}, "ground_state": {"method": "r²SCAN", "program": "dft", "energy_above_hull_meV_per_atom": 136}, "notes_on_the_results": {"notes": ["The cell has no gap in r²SCAN, so HSE06 wasn't run.", "Among measured and predicted phases the hull is of MnSc2Se4 (Fd-3m) and Mn, and lies 117 meV per atom below the end members in this structure, from which the mixing energy is taken.", "The mixing energy takes the end members on the cell's own k-points, and would be 18.8 meV per atom with them on their usual meshes. In our tests on small cells of metals, the k-points left errors of up to 4 meV per atom in the mixing energy.", "The cell's net moment of 0.11 μB per atom doesn't count as a value, since it depends on how this one arrangement shares the atoms between the two directions of spin.", "The structure is the supercell's average, in ScSe's symmetry, and the atoms lie up to 0.14 Å from its sites. A learned potential took the relaxation's first steps, and DFT finished it.", "The formation energy is relative to antiferromagnetic δ-Mn (lower in r²SCAN than its usual form), hcp Sc (ferromagnetic in r²SCAN, unlike the real metal; the moments lower that metal by about 40 meV per Sc atom) and trigonal Se."]}, "run_times": {"this_property": ["r²SCAN single point, 8 runs: from 3 s (2 atoms, 6×6×6 k-mesh, spin-polarised) to 6 s (4 atoms, 864 k-points, spin-polarised, light settings) on 4 vCPUs (AMD EPYC), summing to 36 s.", "r²SCAN relaxation, 2 runs (2 atoms): 5 s (13×13×13 k-mesh, 4 steps) and 6 s (17×17×17 k-mesh, 2 steps) on 4 vCPUs (AMD EPYC).", "r²SCAN single point with band energies (2 atoms, 10×10×10 k-mesh, bands at 177 k-points): 4 s on 4 vCPUs (AMD EPYC).", "The learned potential PET-OMat, first guess at the structure, which DFT may not use (2 atoms): 8 s on 4 vCPUs (Intel Xeon).", "r²SCAN single point, 14 runs: from 4 s (2 atoms, 11×11×11 k-mesh, spin-polarised, light settings) to 36 s (2 atoms, 3,072 k-points) on 4 vCPUs (AMD EPYC), summing to 2.1 min.", "r²SCAN single point, 2 runs (spin-polarised): 31 s (4 atoms, 1,536 k-points) and 7.6 min (64 atoms, 96 k-points) on 16 vCPUs (AMD EPYC).", "r²SCAN relaxation, 5 runs (spin-polarised): from 8 s (2 atoms, 1,024 k-points, 2 steps) to 19 s (2 atoms, 17×17×17 k-mesh, 4 steps) on 4 vCPUs (AMD EPYC), summing to 57 s.", "r²SCAN relaxation (64 atoms, 36 k-points, spin-polarised, 5 steps): 6.6 min on 16 vCPUs (AMD EPYC).", "r²SCAN single point with band energies, 2 runs (4 atoms, 500 k-points, spin-polarised): 7 s (bands at 8 k-points) and 11 s (bands at 99 k-points) on 4 vCPUs (AMD EPYC).", "The learned potential PET-OMat, relaxations of the shaken end members, with the choice of their supercell (64 atoms): 42 s on 4 vCPUs (AMD EPYC).", "icet and the learned potential PET-OMat, search for a special quasirandom structure, and its relaxation to start DFT from (64 atoms): 21 s on 4 vCPUs (Intel Xeon).", "Together these used 4.3 vCPU-hours.", "Its runs, timed or not, include those on its pure end members."]}}